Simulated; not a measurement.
{"formula": "ScNi2Ge", "space_group": "Cmcm", "property": "Bader charges", "method": {"name": "r²SCAN, with Bader's analysis of the density", "program": "our DFT code", "known_error": "In our tests on over 100 crystals, our DFT code's and VASP's mean charges of an element differed by 0.01 e in the median, and by about 0.3 e at most, in perchlorates, where our DFT code's match a calculation with all the electrons."}, "notes": ["A Bader charge is not an oxidation state: in a salt it's usually smaller, and in an alloy it also counts how the atoms share the space.", "Our own script averages the atoms' charges, and gives any maximum of the density on a bond between two like atoms of a non-metal or metalloid to those atoms.", "Electrons between the atoms, as in an electride, count as an atom's unless the density has a maximum there."], "structure": {"cell": {"a": 3.531, "b": 9.613, "c": 6.651}, "sites": [["Sc", "4c", 0, 0.0476, 0.25], ["Ni", "8f", 0, 0.364, 0.0551], ["Ge", "4c", 0, 0.7662, 0.25]], "relaxed_in": "r²SCAN", "starting_structure": "a calculated one from the Alexandria database"}, "values": {"mean_charges_e": {"Sc": 1.59, "Ni": -0.58, "Ge": -0.42}, "mean_basin_volumes_Å3": {"Sc": 10.5, "Ni": 15.0, "Ge": 15.8}}, "ground_state": {"method": "r²SCAN", "program": "our DFT code", "energy_above_hull_meV_per_atom": 67, "magnetic_order": "none"}, "notes_on_the_results": {"notes": ["The remaining notes are on the crystal's structure and ground state.", "Another structure of this formula, one from Alexandria in space group P6_3/mmc, lies 40 meV per atom below the crystal."]}, "run_times": {"this_property": ["Our DFT code, r²SCAN single point with Bader charges (8 atoms, 750 k-points): 23 s on 4 vCPUs (AMD EPYC)."]}}